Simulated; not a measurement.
{"formula": "RbBeScSe3", "space_group": "Cmcm", "property": "electric field gradients and quadrupole couplings", "method": {"name": "r²SCAN+rVV10", "program": "dft", "known_error": "In our tests on 74 crystals, 83 quadrupole couplings of various elements lay typically 10% from the measured ones, and within 25% four times in five, though small ones can be far off."}, "notes": ["The gradients are for atoms at rest. Vzz is the tensor's principal value of largest size. A coupling is the size of eQVzz/h, for the isotope's tabulated quadrupole moment Q (Stone, IAEA, INDC(NDS)-0833, 2021). A site's number counts its element's sites in the structure's order.", "The remaining notes are on the crystal's structure and ground state.", "The gap in r²SCAN+rVV10 is typically 20 to 30% too narrow, by our tests."], "caution": "Some of these results are doubtful; see the notes after them.", "structure": {"cell": {"a": 3.849, "b": 15.034, "c": 10.27}, "sites": [["Rb", "4c", 0, 0.26, 0.25], ["Be", "4c", 0, 0.5389, 0.25], ["Sc", "4a", 0, 0, 0], ["Se", "4c", 0, 0.9475, 0.25], ["Se", "8f", 0, 0.3829, 0.5662]], "relaxed_in": "r²SCAN+rVV10", "starting_structure": "a calculated one from the Open Quantum Materials Database"}, "values": {"sites": {"Rb": {"Vzz_1e21_V_per_m2": 3.01, "asymmetry": 0.86, "isotope": "87Rb", "quadrupole_coupling_size_MHz": 9.7, "highest_NQR_line_MHz": 5.42}, "Be": {"Vzz_1e21_V_per_m2": -0.27, "asymmetry": 0.59, "isotope": "9Be", "quadrupole_coupling_size_MHz": 0.34, "highest_NQR_line_MHz": 0.179}, "Sc": {"Vzz_1e21_V_per_m2": 1.77, "asymmetry": 0.24, "Vzz_axis": "towards a neighbouring Se", "isotope": "45Sc", "quadrupole_coupling_size_MHz": 9.43, "highest_NQR_line_MHz": 2.01}, "Se1": {"Vzz_1e21_V_per_m2": 8.94, "asymmetry": 0.0}, "Se2": {"Vzz_1e21_V_per_m2": 8.53, "asymmetry": 0.02}}}, "ground_state": {"method": "r²SCAN+rVV10", "program": "dft", "energy_above_hull_meV_per_atom": 0, "magnetic_order": "none"}, "notes_on_the_results": {"notes": ["Where the asymmetry is near 1, Vzz's sign and axis say little."]}, "run_times": {"this_property": ["r²SCAN+rVV10 single point with electric field gradients (12 atoms, 144 k-points): 22 s on 4 vCPUs (Intel Xeon)."]}}